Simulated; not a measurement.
{"formula": "Sr4NiCoFe2O12", "space_group": "Cm", "property": "Bader charges", "method": {"name": "r²SCAN+U (U = 2.4 eV on Ni, 2.3 eV on Co and 2.5 eV on Fe), with Bader's analysis of the density", "program": "our DFT code", "known_error": "In our tests on over 100 crystals, our DFT code's and VASP's mean charges of an element differed by 0.01 e in the median, and by about 0.3 e at most, in perchlorates, where our DFT code's match a calculation with all the electrons."}, "notes": ["Sites are numbered by element in the order of the structure's list, and are given only where an element's atoms differ by 0.05 e or more.", "A Bader charge is not an oxidation state: in a salt it's usually smaller, and in an alloy it also counts how the atoms share the space.", "Our own script averages the atoms' charges, and gives any maximum of the density on a bond between two like atoms of a non-metal or metalloid to those atoms.", "Electrons between the atoms, as in an electride, count as an atom's unless the density has a maximum there.", "The remaining notes are on the crystal's structure and ground state.", "r²SCAN+U can choose the wrong magnetic order, or give one to a crystal that really has none.", "With a U, an order of the d orbitals can distort a crystal far more than it really does."], "caution": "The crystal's structure or ground state is in some doubt; see the notes after the results.", "structure": {"cell": {"a": 9.358, "b": 5.439, "c": 9.347, "beta": 108.57}, "sites": [["Sr", "2a", 0, 0, 0], ["Sr", "2a", 0.2452, 0, 0.7514], ["Sr", "2a", 0.4952, 0, 0.4964], ["Sr", "2a", 0.7497, 0, 0.2447], ["Ni", "2a", 0.3757, 0, 0.124], ["Co", "2a", 0.6227, 0, 0.8756], ["Fe", "2a", 0.1229, 0, 0.3699], ["Fe", "2a", 0.8716, 0, 0.6224], ["O", "2a", 0.2529, 0, 0.2538], ["O", "2a", 0.5041, 0, 0.9929], ["O", "2a", 0.7328, 0, 0.748], ["O", "2a", 0.9945, 0, 0.497], ["O", "4b", 0.0035, 0.2462, 0.2502], ["O", "4b", 0.245, 0.2512, 0.5007], ["O", "4b", 0.2506, 0.2483, 0.998], ["O", "4b", 0.4873, 0.2577, 0.7454]], "relaxed_in": "r²SCAN+U (U = 2.4 eV on Ni, 2.3 eV on Co and 2.5 eV on Fe)", "starting_structure": "a calculated one from the Materials Project"}, "values": {"mean_charges_e": {"Sr": 1.63, "Ni": 1.49, "Co": 1.75, "Fe": 1.96, "O": -1.14}, "charges_of_unlike_sites_e": {"O1": -1.14, "O2": -1.09, "O3": -1.12, "O4": -1.15, "O5": -1.15, "O6": -1.18, "O7": -1.13, "O8": -1.15}, "mean_basin_volumes_Å3": {"Sr": 14.9, "Ni": 7.2, "Co": 6.8, "Fe": 6.5, "O": 11.6}}, "ground_state": {"method": "r²SCAN+U", "program": "our DFT code", "energy_above_hull_meV_per_atom": 47, "magnetic_order": "ferromagnetic"}, "notes_on_the_results": {"notes": ["The remaining notes are on the crystal's structure and ground state.", "The crystal's relaxation began in space group R3m with 20 atoms in the primitive cell, and didn't keep that symmetry.", "The crystal comes out as a metal with its U, which suits insulators: a U favours moments, and an order of charges or orbitals that would open a gap can be missed."]}, "run_times": {"this_property": ["Our DFT code, r²SCAN+U single point with Bader charges (20 atoms, 405 k-points, spin-polarised): 2.4 min on 16 vCPUs (AMD EPYC)."]}}